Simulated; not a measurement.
{"formula": "Co4AlGe3", "space_group": "R3", "property": "a calculation that gave no result", "of": {"calculation": "small strains"}, "method": {"name": "small strains, for the crystal as relaxed in r²SCAN", "program": "The DFT code for the ground state"}, "notes": ["The remaining notes are on the crystal's structure and ground state.", "r²SCAN puts the magnetic metals Cr, Fe and Co too low in energy beside many of their compounds, so one that has been made can seem unstable, most of all where that element is among its competing phases.", "r²SCAN can give a metal moments that are too large, or that the real one lacks, and can choose the wrong order."], "structure": {"cell": {"a": 6.46, "c": 8.062}, "sites": [["Co", "3a", 0, 0, 0], ["Co", "9b", 0.0146, 0.2581, 0.477], ["Al", "3a", 0, 0, 0.7009], ["Ge", "9b", 0.0985, 0.7114, 0.9111]], "relaxed_in": "r²SCAN", "starting_structure": "a calculated one, made by putting other elements into a structure from the Materials Project or the Crystallography Open Database and relaxing it with the learned potential PET-OMat"}, "ground_state": {"method": "r²SCAN", "program": "dft", "energy_above_hull_meV_per_atom": 54, "magnetic_order": "ferromagnetic"}, "notes_on_the_results": {"notes": ["A strained cell's electrons did not reach self-consistency."]}, "run_times": {"this_calculation": ["r²SCAN relaxation in a fixed cell for the elastic constants (8 atoms, 15×15×15 k-mesh, spin-polarised, 5 steps): 62 min on 16 vCPUs (AMD EPYC).", "r²SCAN relaxation in a fixed cell for the elastic constants, with its SCF unconverged, 7 runs (8 atoms, 15×15×15 k-mesh, spin-polarised): 32 to 66 min each on 16 vCPUs (AMD EPYC), summing to 5.5 h.", "Together these used 105 vCPU-hours."]}}